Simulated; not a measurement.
{"material": "ZrGe on AlN(0001)", "family": "contacts to nitride semiconductors", "design": {"semiconductor": "AlN", "face": "(0001)", "contact": "ZrGe"}, "name": "ZrGe on AlN(0001)", "semiconductor": "AlN", "semiconductor_face": "(0001)", "contact": "ZrGe", "contact_structure": "FeB type", "contact_space_group": "Pnma", "spin": "none, so any magnetic order is left out", "terminating_element": null, "segregated_element": null, "method": "Periodic cells of alternating semiconductor and contact, each with two interfaces and its own orientation of the contact, which takes the strain. The learned potential PET-MAD chose each cell's endings and arrangement. Our DFT code then relaxed all but the semiconductor's middle in r²SCAN (PAW, 480 eV). A barrier joins r²SCAN's Fermi level to the bulk's HSE06 band edges through the electrostatic potential in that middle, with spin–orbit coupling in the valence edge. It is the named face's, and the interface energy is the mean of that face's and the opposite one's. The interface energy is against the bulk semiconductor and the strained contact, whose strain energy is the learned potential's, at the chemical potentials given, which are in the middle of any range that is left free, and against the pure element for any added atoms. That with no reservoir has each cell at the potentials that favour it least, of those that the two crystals allow. A relaxation has settled once its forces are under 0.12 eV/Å and the next step promises under 0.03 eV, or once they are under 0.35 eV/Å and two steps have gained under 0.03 eV.", "check_against_measurements": {"summary": "This method failed its comparison with measurements on such contacts. Against published electron barriers of 13 contacts on GaN and AlN, it was 1.16 eV off (root mean square), though studies of n-type and p-type layers differ by more than that among themselves. Within one study, the difference between two contacts was 1.00 eV off, which is worse than the 0.42 eV of predicting none. AlGaN₂, BN, most compounds and interface energies are unchecked. That comparison came before the search was made to favour stoichiometric faces, and a rerun of most of its cases was still worse than predicting none. The calculated gaps of GaN and AlN are 3.15 and 5.61 eV, against a measured 3.43 (Liu et al., MRS Proceedings) and 6.02 (Physical Review B 82, 075208, 2010). So these values are this method's, and aren't known to be a real contact's.", "properties": {}}, "notes": ["on this polar face the barrier is rough, as the potential's slope in the semiconductor's middle is followed in a straight line to the face", "every interface is clean and at 0 K; the search lets the outer 3 to 4 Å of each crystal mix, which for a reactive metal can take up most or all of the contact, as that may be only 11 Å thick", "the search is short and can miss the lowest arrangement, and the barriers have no image lowering or band bending", "the k-mesh is shifted to leave out the zone's centre, so states at a band's very edge aren't sampled; a negative barrier means that the Fermi level lies in the band, and its size is rough", "VASP supplied the band edges' small steps from the k-mesh to the true extrema, and the spin–orbit shift", "in choosing the cells, any more or less N than a stoichiometric face has was priced at whichever end of the semiconductor's range of chemical potentials favours it least", "the search could add or remove outer atoms, so the element that meets the contact needn't be the one that usually ends this face"], "electron_barrier_eV": 2.31, "hole_barrier_eV": 3.3, "hse06_band_gap_eV": 5.61, "interface_energy_J_per_m2": 2.25, "interface_energy_with_no_reservoir_J_per_m2": 2.65, "values_are": "means over the cells", "cells_without_a_result": 0, "barrier_standard_error_eV": 0.19, "barrier_standard_error_is": "from the 0.27 eV by which such a contact's cells usually scatter", "chemical_potentials_against_the_elements_eV": {"Al": -1.63, "N": -1.63, "Zr": -0.88, "Ge": -0.88}, "cells": [{"contact_face": "(100)", "contact_strains_percent": [5.9, -0.6], "area_angstrom2": 66.8, "formula": "Al72Ge21N72Zr24", "electron_barrier_eV": 2.47, "hole_barrier_eV": 3.14, "interface_energy_J_per_m2": 2.23, "rough_electron_barrier_at_the_opposite_face_eV": 1.62, "k_mesh": [6, 2, 1], "largest_force_eV_per_angstrom": 0.116, "relaxation_settled": true, "thickest_mixed_layer_angstrom": 0.0, "contact_atoms": 45, "contact_atoms_over_3.6_angstrom_from_the_semiconductors": 31, "structure_from_the_learned_potential": {"lattice_angstrom": [[0.0, 5.38, 0.0], [-12.424, 0.0, 0.0], [3.54, -1.989, 36.346]], "species": ["Ge", "Ge", "Ge", "Ge", "Ge", "Ge", "Zr", "Zr", "Zr", "Zr", "Zr", "Zr", "N", "N", "N", "N", "N", "N", "N", "N", "Al", "Al", "Al", "Al", "Al", "Al", "Al", "Al", "N", "N", "N", "N", "N", "N", "N", "N", "Al", "Al", "Al", "Al", "Al", "Al", "Al", "Al", "N", "N", "N", "N", "N", "N", "N", "N", "Al", "Al", "Al", "Al", "Al", "Al", "Al", "Al", "N", "N", "N", "N", "N", "N", "N", "N", "Al", "Al", "Al", "Al", "Al", "Al", "Al", "Al", "N", "N", "N", "N", "N", "N", "N", "N", "Al", "Al", "Al", "Al", "Al", "Al", "Al", "Al", "N", "N", "N", "N", "N", "N", "N", "N", "Al", "Al", "Al", "Al", "Al", "Al", "Al", "Al", "N", "N", "N", "N", "N", "N", "N", "N", "Al", "Al", "Al", "Al", "Al", "Al", "Al", "Al", "N", "N", "N", "N", "N", "N", "N", "N", "Al", "Al", "Al", "Al", "Al", "Al", "Al", "Al", "N", "N", "N", "N", "N", "N", "N", "N", "Al", "Al", "Al", "Al", "Al", "Al", "Al", "Al", "Ge", "Ge", "Ge", "Zr", "Zr", "Zr", "Zr", "Zr", "Zr", "Ge", "Ge", "Ge", "Ge", "Ge", "Ge", "Zr", "Zr", "Zr", "Zr", "Zr", "Zr", "Ge", "Ge", "Ge", "Ge", "Ge", "Ge", "Zr", "Zr", "Zr", "Zr", "Zr", "Zr"], "cartesian_positions_angstrom": [[-10.872, 2.605, -14.249], [-2.506, 2.698, -14.113], [-6.826, 2.689, -14.118], [-8.92, 0.679, -13.84], [-0.396, 0.689, -13.84], [-4.665, 0.667, -13.394], [-4.669, 3.364, -12.537], [-0.334, 3.596, -12.419], [-8.987, 3.592, -12.416], [-2.214, 0.891, -11.994], [-7.103, 0.891, -11.994], [-10.87, 0.829, -12.007], [-9.323, 5.295, -10.423], [-12.421, 5.296, -10.423], [-1.555, 2.649, -10.395], [-7.763, 2.648, -10.393], [-10.871, 2.562, -10.408], [-4.66, 2.842, -10.31], [-6.236, 0.1, -10.181], [-3.084, 0.101, -10.182], [-10.872, 4.347, -9.717], [-0.038, 1.736, -9.692], [-9.28, 1.735, -9.692], [-7.748, 4.439, -9.673], [-1.572, 4.44, -9.674], [-4.66, 4.607, -9.626], [-6.156, 1.918, -9.589], [-3.162, 1.918, -9.59], [-10.871, 4.44, -7.844], [-0.004, 1.762, -7.825], [-9.314, 1.762, -7.825], [-7.776, 4.467, -7.803], [-1.542, 4.467, -7.803], [-4.659, 4.518, -7.754], [-6.205, 1.838, -7.743], [-3.113, 1.838, -7.744], [-9.328, 5.351, -7.183], [-10.872, 2.656, -7.186], [-12.415, 5.352, -7.183], [-6.222, 0.018, -7.166], [-3.097, 0.018, -7.166], [-7.78, 2.688, -7.15], [-1.539, 2.688, -7.15], [-4.659, 2.735, -7.115], [-9.326, -0.008, -5.302], [-10.871, 2.68, -5.306], [-6.222, 5.384, -5.284], [-7.778, 2.688, -5.28], [-3.097, 5.385, -5.285], [-4.659, 2.699, -5.254], [0.007, -0.007, -5.302], [-1.541, 2.688, -5.28], [-10.871, 4.473, -4.672], [0.004, 1.785, -4.669], [-7.769, 4.484, -4.668], [-9.323, 1.785, -4.669], [-4.659, 4.496, -4.665], [-6.216, 1.796, -4.664], [-1.55, 4.484, -4.668], [-3.102, 1.797, -4.664], [-10.871, 4.483, -2.781], [0.0, 1.793, -2.781], [-7.765, 4.483, -2.781], [-9.318, 1.793, -2.781], [-4.659, 4.483, -2.781], [-6.212, 1.793, -2.781], [-1.553, 4.483, -2.781], [-3.106, 1.793, -2.781], [-9.318, 0.0, -2.193], [-10.871, 2.69, -2.193], [-6.212, 5.38, -2.193], [-7.765, 2.69, -2.193], [-3.106, 5.38, -2.193], [-4.659, 2.69, -2.193], [0.0, 0.0, -2.193], [-1.553, 2.69, -2.193], [-9.318, 0.0, -0.294], [-10.871, 2.69, -0.294], [-6.212, 5.38, -0.294], [-7.765, 2.69, -0.294], [-3.106, 5.38, -0.294], [-4.659, 2.69, -0.294], [0.0, 0.0, -0.294], [-1.553, 2.69, -0.294], [-10.871, 4.483, 0.294], [0.0, 1.793, 0.294], [-7.765, 4.483, 0.294], [-9.318, 1.793, 0.294], [-4.659, 4.483, 0.294], [-6.212, 1.793, 0.294], [-1.553, 4.483, 0.294], [-3.106, 1.793, 0.294], [-10.871, 4.483, 2.193], [0.0, 1.793, 2.193], [-7.765, 4.483, 2.193], [-9.318, 1.793, 2.193], [-4.659, 4.483, 2.193], [-6.212, 1.793, 2.193], [-1.553, 4.483, 2.193], [-3.106, 1.793, 2.193], [-9.318, 0.0, 2.781], [-10.871, 2.69, 2.781], [-6.212, 5.38, 2.781], [-7.765, 2.69, 2.781], [-3.106, 5.38, 2.781], [-4.659, 2.69, 2.781], [0.0, 0.0, 2.781], [-1.553, 2.69, 2.781], [-9.317, 0.004, 4.697], [-10.866, 2.694, 4.697], [-6.216, 5.379, 4.689], [-7.768, 2.694, 4.698], [-3.107, 5.372, 4.683], [-4.664, 2.69, 4.695], [0.004, -0.002, 4.686], [-1.55, 2.69, 4.695], [-10.868, 4.488, 5.268], [0.008, 1.787, 5.252], [-7.767, 4.488, 5.27], [-9.317, 1.795, 5.272], [-4.665, 4.488, 5.257], [-6.22, 1.789, 5.258], [-1.548, 4.49, 5.254], [-3.108, 1.784, 5.237], [-3.108, 1.77, 7.141], [-12.416, 1.781, 7.165], [-6.217, 1.784, 7.176], [-1.544, 4.495, 7.179], [-4.669, 4.493, 7.183], [-9.316, 1.803, 7.2], [-7.767, 4.494, 7.199], [-10.866, 4.494, 7.198], [-1.558, 2.682, 7.659], [-4.651, 2.682, 7.676], [-10.883, 2.696, 7.734], [-7.755, 2.699, 7.744], [-3.108, 5.371, 7.733], [-9.316, 0.012, 7.766], [-12.414, 0.004, 7.763], [-6.221, 0.005, 7.769], [-1.586, 2.67, 9.542], [-4.616, 2.67, 9.567], [-10.918, 2.695, 9.652], [-7.731, 2.702, 9.664], [-9.314, 0.03, 9.726], [-3.11, 5.352, 9.711], [-6.233, 0.008, 9.754], [-12.405, 0.002, 9.753], [-3.096, 1.787, 10.175], [-9.325, 1.848, 10.228], [-1.543, 4.425, 10.241], [-0.056, 1.826, 10.242], [-6.164, 1.832, 10.249], [-4.68, 4.427, 10.26], [-10.836, 4.453, 10.329], [-7.796, 4.457, 10.355], [-9.398, 3.164, 12.419], [-1.092, 3.027, 12.41], [-5.302, 3.053, 12.432], [-9.399, 0.482, 13.203], [-5.356, 0.383, 13.225], [-1.052, 0.365, 13.225], [-3.185, 3.076, 14.222], [-11.46, 3.195, 14.27], [-7.351, 3.215, 14.287], [-3.194, 0.5, 14.954], [-7.371, 0.618, 15.042], [-11.449, 0.603, 15.021], [-1.134, 4.242, 15.792], [-5.236, 4.241, 15.798], [-9.42, 4.299, 15.818], [-1.136, 1.633, 16.678], [-5.222, 1.625, 16.674], [-9.442, 1.681, 16.704], [-11.507, 4.397, 17.688], [-3.168, 4.369, 17.679], [-7.325, 4.343, 17.667], [-11.528, 1.58, 18.638], [-3.15, 1.552, 18.631], [-7.324, 1.539, 18.54], [-1.121, 3.239, 19.252], [-5.208, 3.217, 19.191], [-9.46, 3.252, 19.203], [-1.125, 0.409, 20.349], [-5.247, 0.451, 20.186], [-9.424, 0.478, 20.19], [-11.524, 3.202, 21.162], [-3.143, 3.188, 21.153], [-7.33, 3.099, 20.979]]}, "structure_relaxed_in_r2scan": {"lattice_angstrom": [[0.0, 5.38, 0.0], [-12.424, 0.0, 0.0], [3.533, -2.005, 36.326]], "species": ["Ge", "Ge", "Ge", "Ge", "Ge", "Ge", "Zr", "Zr", "Zr", "Zr", "Zr", "Zr", "N", "N", "N", "N", "N", "N", "N", "N", "Al", "Al", "Al", "Al", "Al", "Al", "Al", "Al", "N", "N", "N", "N", "N", "N", "N", "N", "Al", "Al", "Al", "Al", "Al", "Al", "Al", "Al", "N", "N", "N", "N", "N", "N", "N", "N", "Al", "Al", "Al", "Al", "Al", "Al", "Al", "Al", "N", "N", "N", "N", "N", "N", "N", "N", "Al", "Al", "Al", "Al", "Al", "Al", "Al", "Al", "N", "N", "N", "N", "N", "N", "N", "N", "Al", "Al", "Al", "Al", "Al", "Al", "Al", "Al", "N", "N", "N", "N", "N", "N", "N", "N", "Al", "Al", "Al", "Al", "Al", "Al", "Al", "Al", "N", "N", "N", "N", "N", "N", "N", "N", "Al", "Al", "Al", "Al", "Al", "Al", "Al", "Al", "N", "N", "N", "N", "N", "N", "N", "N", "Al", "Al", "Al", "Al", "Al", "Al", "Al", "Al", "N", "N", "N", "N", "N", "N", "N", "N", "Al", "Al", "Al", "Al", "Al", "Al", "Al", "Al", "Ge", "Ge", "Ge", "Zr", "Zr", "Zr", "Zr", "Zr", "Zr", "Ge", "Ge", "Ge", "Ge", "Ge", "Ge", "Zr", "Zr", "Zr", "Zr", "Zr", "Zr", "Ge", "Ge", "Ge", "Ge", "Ge", "Ge", "Zr", "Zr", "Zr", "Zr", "Zr", "Zr"], "cartesian_positions_angstrom": [[-10.87, 2.688, -14.225], [-2.519, 2.714, -14.148], [-6.802, 2.708, -14.148], [-8.912, 0.77, -13.802], [-0.405, 0.777, -13.805], [-4.662, 0.64, -13.46], [-4.661, 3.336, -12.555], [-0.372, 3.629, -12.395], [-8.95, 3.626, -12.391], [-2.276, 0.897, -11.996], [-7.042, 0.899, -11.994], [-10.87, 0.827, -11.994], [-9.327, 5.299, -10.362], [-12.414, 5.299, -10.362], [-1.55, 2.652, -10.344], [-7.768, 2.652, -10.342], [-10.87, 2.55, -10.318], [-4.659, 2.843, -10.255], [-6.232, 0.109, -10.128], [-3.086, 0.11, -10.128], [-10.871, 4.346, -9.724], [-0.039, 1.728, -9.68], [-9.279, 1.728, -9.678], [-7.744, 4.449, -9.685], [-1.573, 4.45, -9.687], [-4.659, 4.607, -9.636], [-6.159, 1.927, -9.582], [-3.158, 1.927, -9.583], [-10.871, 4.441, -7.814], [-0.008, 1.76, -7.784], [-9.309, 1.76, -7.783], [-7.775, 4.467, -7.778], [-1.543, 4.467, -7.778], [-4.659, 4.519, -7.727], [-6.206, 1.84, -7.711], [-3.112, 1.841, -7.712], [-9.326, 5.349, -7.188], [-10.871, 2.654, -7.195], [-12.415, 5.349, -7.188], [-6.223, 0.019, -7.182], [-3.095, 0.019, -7.182], [-7.779, 2.691, -7.153], [-1.539, 2.691, -7.154], [-4.659, 2.738, -7.121], [-9.325, -0.009, -5.285], [-10.871, 2.68, -5.291], [-6.222, 5.385, -5.273], [-7.776, 2.69, -5.263], [-3.096, 5.386, -5.274], [-4.659, 2.701, -5.24], [0.007, -0.009, -5.285], [-1.542, 2.69, -5.264], [-10.871, 4.472, -4.682], [0.005, 1.784, -4.681], [-7.768, 4.484, -4.678], [-9.322, 1.784, -4.68], [-4.659, 4.498, -4.678], [-6.216, 1.797, -4.676], [-1.55, 4.484, -4.678], [-3.102, 1.797, -4.676], [-10.871, 4.483, -2.781], [0.0, 1.793, -2.781], [-7.765, 4.483, -2.781], [-9.318, 1.793, -2.781], [-4.659, 4.483, -2.781], [-6.212, 1.793, -2.781], [-1.553, 4.483, -2.781], [-3.106, 1.793, -2.781], [-9.318, 0.0, -2.193], [-10.871, 2.69, -2.193], [-6.212, 5.38, -2.193], [-7.765, 2.69, -2.193], [-3.106, 5.38, -2.193], [-4.659, 2.69, -2.193], [0.0, 0.0, -2.193], [-1.553, 2.69, -2.193], [-9.318, 0.0, -0.294], [-10.871, 2.69, -0.294], [-6.212, 5.38, -0.294], [-7.765, 2.69, -0.294], [-3.106, 5.38, -0.294], [-4.659, 2.69, -0.294], [0.0, 0.0, -0.294], [-1.553, 2.69, -0.294], [-10.871, 4.483, 0.294], [0.0, 1.793, 0.294], [-7.765, 4.483, 0.294], [-9.318, 1.793, 0.294], [-4.659, 4.483, 0.294], [-6.212, 1.793, 0.294], [-1.553, 4.483, 0.294], [-3.106, 1.793, 0.294], [-10.871, 4.483, 2.193], [0.0, 1.793, 2.193], [-7.765, 4.483, 2.193], [-9.318, 1.793, 2.193], [-4.659, 4.483, 2.193], [-6.212, 1.793, 2.193], [-1.553, 4.483, 2.193], [-3.106, 1.793, 2.193], [-9.318, 0.0, 2.781], [-10.871, 2.69, 2.781], [-6.212, 5.38, 2.781], [-7.765, 2.69, 2.781], [-3.106, 5.38, 2.781], [-4.659, 2.69, 2.781], [0.0, 0.0, 2.781], [-1.553, 2.69, 2.781], [-9.317, 0.003, 4.682], [-10.867, 2.692, 4.682], [-6.214, 5.379, 4.677], [-7.767, 2.692, 4.683], [-3.106, 5.374, 4.67], [-4.662, 2.692, 4.679], [0.003, -0.002, 4.674], [-1.55, 2.692, 4.679], [-10.868, 4.486, 5.279], [0.005, 1.789, 5.266], [-7.766, 4.485, 5.28], [-9.317, 1.795, 5.286], [-4.662, 4.488, 5.273], [-6.216, 1.79, 5.272], [-1.55, 4.49, 5.271], [-3.107, 1.786, 5.253], [-3.106, 1.774, 7.136], [-12.421, 1.784, 7.158], [-6.212, 1.787, 7.168], [-1.548, 4.494, 7.173], [-4.664, 4.492, 7.175], [-9.317, 1.8, 7.192], [-7.767, 4.488, 7.182], [-10.865, 4.489, 7.181], [-1.562, 2.683, 7.706], [-4.645, 2.684, 7.722], [-10.886, 2.695, 7.766], [-7.751, 2.697, 7.774], [-3.108, 5.378, 7.775], [-9.315, 0.004, 7.789], [-12.412, 0.002, 7.785], [-6.222, 0.002, 7.79], [-1.589, 2.676, 9.566], [-4.608, 2.676, 9.588], [-10.918, 2.689, 9.656], [-7.728, 2.692, 9.667], [-9.313, 0.01, 9.709], [-3.109, 5.36, 9.712], [-6.237, -0.003, 9.716], [-12.397, -0.005, 9.715], [-3.093, 1.785, 10.284], [-9.323, 1.83, 10.24], [-1.536, 4.444, 10.263], [-0.058, 1.81, 10.277], [-6.157, 1.814, 10.276], [-4.681, 4.446, 10.286], [-10.84, 4.452, 10.362], [-7.788, 4.454, 10.378], [-9.406, 3.074, 12.429], [-1.079, 3.026, 12.419], [-5.319, 3.036, 12.437], [-9.404, 0.433, 13.234], [-5.303, 0.377, 13.233], [-1.1, 0.363, 13.232], [-3.188, 3.069, 14.2], [-11.464, 3.168, 14.258], [-7.359, 3.193, 14.262], [-3.197, 0.49, 15.02], [-7.349, 0.595, 15.048], [-11.474, 0.572, 15.042], [-1.138, 4.247, 15.766], [-5.242, 4.237, 15.771], [-9.421, 4.278, 15.8], [-1.139, 1.641, 16.688], [-5.231, 1.626, 16.684], [-9.437, 1.657, 16.704], [-11.507, 4.361, 17.652], [-3.178, 4.34, 17.646], [-7.33, 4.342, 17.64], [-11.524, 1.559, 18.622], [-3.162, 1.541, 18.62], [-7.331, 1.549, 18.55], [-1.13, 3.244, 19.238], [-5.228, 3.254, 19.176], [-9.447, 3.274, 19.181], [-1.128, 0.429, 20.316], [-5.263, 0.481, 20.176], [-9.413, 0.497, 20.179], [-11.504, 3.219, 21.125], [-3.177, 3.211, 21.127], [-7.336, 3.184, 20.972]]}}, {"contact_face": "(001)", "contact_strains_percent": [5.0, 0.2], "area_angstrom2": 58.5, "formula": "Al63Ge17N63Zr21", "electron_barrier_eV": 2.15, "hole_barrier_eV": 3.46, "interface_energy_J_per_m2": 2.27, "rough_electron_barrier_at_the_opposite_face_eV": 2.01, "k_mesh": [4, 4, 1], "largest_force_eV_per_angstrom": 0.061, "relaxation_settled": true, "thickest_mixed_layer_angstrom": 0.0, "contact_atoms": 38, "contact_atoms_over_3.6_angstrom_from_the_semiconductors": 24, "structure_from_the_learned_potential": {"lattice_angstrom": [[-1.553, 8.069, 0.0], [-6.212, -5.38, 0.0], [-1.771, 2.526, 35.79]], "species": ["Zr", "Zr", "Ge", "Ge", "Ge", "Zr", "Zr", "Zr", "Zr", "Zr", "N", "N", "N", "N", "N", "N", "N", "Al", "Al", "Al", "Al", "Al", "Al", "Al", "N", "N", "N", "N", "N", "N", "N", "Al", "Al", "Al", "Al", "Al", "Al", "Al", "N", "N", "N", "N", "N", "N", "N", "Al", "Al", "Al", "Al", "Al", "Al", "Al", "N", "N", "N", "N", "N", "N", "N", "Al", "Al", "Al", "Al", "Al", "Al", "Al", "N", "N", "N", "N", "N", "N", "N", "Al", "Al", "Al", "Al", "Al", "Al", "Al", "N", "N", "N", "N", "N", "N", "N", "Al", "Al", "Al", "Al", "Al", "Al", "Al", "N", "N", "N", "N", "N", "N", "N", "Al", "Al", "Al", "Al", "Al", "Al", "Al", "N", "N", "N", "N", "N", "N", "N", "Al", "Al", "Al", "Al", "Al", "Al", "Al", "N", "N", "N", "N", "N", "N", "N", "Al", "Al", "Al", "Al", "Al", "Al", "Al", "Ge", "Ge", "Zr", "Zr", "Ge", "Ge", "Zr", "Zr", "Zr", "Zr", "Ge", "Ge", "Ge", "Ge", "Zr", "Zr", "Zr", "Zr", "Ge", "Ge", "Ge", "Ge", "Zr", "Zr", "Zr", "Zr", "Ge", "Ge"], "cartesian_positions_angstrom": [[-5.167, -2.573, -14.54], [-5.766, 1.371, -14.27], [-1.159, 4.465, -14.147], [-0.376, 0.355, -14.009], [-3.005, -2.464, -12.893], [-2.934, 0.143, -12.591], [-3.11, 3.436, -12.231], [-1.882, 6.296, -12.106], [-6.208, 3.562, -12.009], [-6.188, -1.681, -11.864], [-1.57, 2.735, -10.403], [-4.652, 2.775, -10.372], [-7.698, 2.624, -10.378], [-3.104, 0.031, -10.34], [-6.238, -0.081, -10.289], [-4.767, -2.728, -10.294], [-3.046, 5.391, -10.243], [-3.126, 1.812, -9.7], [-6.144, 1.731, -9.685], [-4.653, 4.56, -9.671], [-1.561, -0.872, -9.667], [-4.61, -0.894, -9.654], [-6.296, -3.657, -9.65], [-1.578, 4.479, -9.552], [-3.108, 1.805, -7.822], [-6.193, 1.78, -7.811], [-1.55, -0.885, -7.797], [-4.665, 4.5, -7.794], [-4.646, -0.898, -7.793], [-6.242, -3.607, -7.791], [-1.55, 4.47, -7.715], [-4.657, 2.702, -7.178], [-4.673, -2.696, -7.176], [-3.101, 0.011, -7.168], [-7.754, 2.674, -7.166], [-6.198, -0.003, -7.15], [-3.115, 5.389, -7.154], [-1.564, 2.675, -7.136], [-4.666, -2.692, -5.294], [-6.206, 0.002, -5.277], [-3.105, 0.003, -5.29], [-4.658, 2.692, -5.295], [0.006, -0.006, -5.289], [-1.556, 2.682, -5.269], [-3.111, 5.384, -5.279], [-6.212, -3.592, -4.666], [-1.554, 4.484, -4.67], [-4.657, -0.9, -4.669], [-6.207, 1.794, -4.667], [-1.552, -0.894, -4.668], [-3.111, 1.792, -4.664], [-4.663, 4.484, -4.671], [-6.212, -3.586, -2.781], [-1.553, 4.483, -2.781], [-4.659, -0.897, -2.781], [-6.212, 1.793, -2.781], [-1.553, -0.897, -2.781], [-3.106, 1.793, -2.781], [-4.659, 4.483, -2.781], [-4.659, -2.69, -2.193], [-6.212, 0.0, -2.193], [-3.106, 0.0, -2.193], [-4.659, 2.69, -2.193], [0.0, 0.0, -2.193], [-1.553, 2.69, -2.193], [-3.106, 5.38, -2.193], [-4.659, -2.69, -0.294], [-6.212, 0.0, -0.294], [-3.106, 0.0, -0.294], [-4.659, 2.69, -0.294], [0.0, 0.0, -0.294], [-1.553, 2.69, -0.294], [-3.106, 5.38, -0.294], [-6.212, -3.586, 0.294], [-1.553, 4.483, 0.294], [-4.659, -0.897, 0.294], [-6.212, 1.793, 0.294], [-1.553, -0.897, 0.294], [-3.106, 1.793, 0.294], [-4.659, 4.483, 0.294], [-6.212, -3.586, 2.193], [-1.553, 4.483, 2.193], [-4.659, -0.897, 2.193], [-6.212, 1.793, 2.193], [-1.553, -0.897, 2.193], [-3.106, 1.793, 2.193], [-4.659, 4.483, 2.193], [-4.659, -2.69, 2.781], [-6.212, 0.0, 2.781], [-3.106, 0.0, 2.781], [-4.659, 2.69, 2.781], [0.0, 0.0, 2.781], [-1.553, 2.69, 2.781], [-3.106, 5.38, 2.781], [-4.658, -2.692, 4.693], [-6.211, 0.006, 4.694], [-3.112, 0.002, 4.701], [-4.66, 2.692, 4.695], [0.01, 0.002, 4.687], [-1.55, 2.682, 4.695], [-3.113, 5.376, 4.694], [-6.205, -3.59, 5.266], [-1.552, 4.481, 5.243], [-4.667, -0.904, 5.257], [-6.209, 1.8, 5.27], [-1.544, -0.892, 5.239], [-3.111, 1.801, 5.26], [-4.666, 4.479, 5.27], [-1.532, -0.883, 7.138], [-1.552, 4.48, 7.146], [-4.676, -0.913, 7.183], [-3.113, 1.808, 7.19], [-6.195, -3.59, 7.195], [-6.207, 1.805, 7.207], [-4.671, 4.472, 7.211], [-3.1, -0.012, 7.664], [-3.099, 5.394, 7.681], [-1.537, 2.696, 7.71], [-6.232, 0.004, 7.715], [-0.003, 0.004, 7.767], [-4.659, -2.694, 7.775], [-4.66, 2.685, 7.781], [-3.115, -0.033, 9.54], [-3.084, 5.415, 9.561], [-1.52, 2.695, 9.629], [-6.265, 0.006, 9.645], [-0.008, 0.016, 9.73], [-4.643, -2.685, 9.799], [-4.648, 2.66, 9.824], [-3.021, 1.716, 10.17], [-4.69, -0.825, 10.152], [-1.593, 4.477, 10.206], [-4.57, 4.514, 10.268], [-1.597, -0.892, 10.264], [-6.267, 1.75, 10.322], [-6.231, -3.58, 10.351], [-2.208, 0.8, 12.485], [-2.966, 4.771, 12.485], [-4.493, 2.5, 12.582], [-3.726, -1.782, 12.676], [-5.782, 0.066, 12.861], [-5.168, -4.032, 13.23], [-1.853, 7.061, 13.567], [-1.031, 3.138, 13.606], [-3.296, 0.599, 15.038], [-4.033, 4.616, 15.086], [-5.568, 2.227, 15.156], [-4.787, -1.772, 15.229], [-2.029, 2.897, 16.164], [-2.843, 6.971, 16.131], [-6.764, -0.067, 16.201], [-5.955, -4.128, 16.251], [-3.772, -1.617, 17.771], [-4.58, 2.457, 17.726], [-2.316, 0.796, 17.86], [-3.036, 4.807, 17.877], [-5.783, 0.082, 18.727], [-4.977, -3.885, 18.841], [-1.094, 3.056, 19.018], [-1.879, 7.185, 18.934], [-3.292, 0.579, 20.474], [-3.994, 4.64, 20.488], [-4.704, -1.819, 20.84], [-5.534, 2.299, 20.46]]}, "structure_relaxed_in_r2scan": {"lattice_angstrom": [[-1.553, 8.069, 0.0], [-6.212, -5.38, 0.0], [-1.708, 2.467, 35.772]], "species": ["Zr", "Zr", "Ge", "Ge", "Ge", "Zr", "Zr", "Zr", "Zr", "Zr", "N", "N", "N", "N", "N", "N", "N", "Al", "Al", "Al", "Al", "Al", "Al", "Al", "N", "N", "N", "N", "N", "N", "N", "Al", "Al", "Al", "Al", "Al", "Al", "Al", "N", "N", "N", "N", "N", "N", "N", "Al", "Al", "Al", "Al", "Al", "Al", "Al", "N", "N", "N", "N", "N", "N", "N", "Al", "Al", "Al", "Al", "Al", "Al", "Al", "N", "N", "N", "N", "N", "N", "N", "Al", "Al", "Al", "Al", "Al", "Al", "Al", "N", "N", "N", "N", "N", "N", "N", "Al", "Al", "Al", "Al", "Al", "Al", "Al", "N", "N", "N", "N", "N", "N", "N", "Al", "Al", "Al", "Al", "Al", "Al", "Al", "N", "N", "N", "N", "N", "N", "N", "Al", "Al", "Al", "Al", "Al", "Al", "Al", "N", "N", "N", "N", "N", "N", "N", "Al", "Al", "Al", "Al", "Al", "Al", "Al", "Ge", "Ge", "Zr", "Zr", "Ge", "Ge", "Zr", "Zr", "Zr", "Zr", "Ge", "Ge", "Ge", "Ge", "Zr", "Zr", "Zr", "Zr", "Ge", "Ge", "Ge", "Ge", "Zr", "Zr", "Zr", "Zr", "Ge", "Ge"], "cartesian_positions_angstrom": [[-5.142, -2.485, -14.48], [-5.77, 1.326, -14.21], [-1.209, 4.465, -14.187], [-0.431, 0.403, -13.953], [-2.926, -2.468, -12.89], [-3.023, 0.117, -12.547], [-3.115, 3.4, -12.191], [-1.841, 6.277, -12.085], [-6.175, 3.587, -11.99], [-6.252, -1.696, -11.914], [-1.571, 2.734, -10.344], [-4.658, 2.772, -10.3], [-7.694, 2.64, -10.314], [-3.11, 0.032, -10.3], [-6.244, -0.07, -10.224], [-4.746, -2.726, -10.255], [-3.039, 5.39, -10.192], [-3.129, 1.81, -9.695], [-6.149, 1.733, -9.681], [-4.646, 4.561, -9.669], [-1.56, -0.865, -9.68], [-4.63, -0.894, -9.672], [-6.282, -3.644, -9.649], [-1.567, 4.48, -9.552], [-3.108, 1.802, -7.786], [-6.195, 1.785, -7.772], [-1.55, -0.882, -7.771], [-4.664, 4.5, -7.764], [-4.646, -0.899, -7.767], [-6.238, -3.6, -7.76], [-1.551, 4.468, -7.686], [-4.657, 2.703, -7.186], [-4.671, -2.692, -7.186], [-3.102, 0.008, -7.177], [-7.755, 2.676, -7.177], [-6.196, -0.003, -7.165], [-3.113, 5.393, -7.169], [-1.564, 2.675, -7.142], [-4.665, -2.691, -5.279], [-6.205, 0.001, -5.266], [-3.105, 0.004, -5.275], [-4.656, 2.693, -5.279], [0.005, -0.004, -5.275], [-1.556, 2.682, -5.254], [-3.11, 5.386, -5.268], [-6.211, -3.591, -4.678], [-1.553, 4.485, -4.685], [-4.656, -0.899, -4.682], [-6.207, 1.793, -4.681], [-1.552, -0.893, -4.681], [-3.111, 1.793, -4.675], [-4.661, 4.486, -4.684], [-6.212, -3.586, -2.781], [-1.553, 4.483, -2.781], [-4.659, -0.897, -2.781], [-6.212, 1.793, -2.781], [-1.553, -0.897, -2.781], [-3.106, 1.793, -2.781], [-4.659, 4.483, -2.781], [-4.659, -2.69, -2.193], [-6.212, 0.0, -2.193], [-3.106, 0.0, -2.193], [-4.659, 2.69, -2.193], [0.0, 0.0, -2.193], [-1.553, 2.69, -2.193], [-3.106, 5.38, -2.193], [-4.659, -2.69, -0.294], [-6.212, 0.0, -0.294], [-3.106, 0.0, -0.294], [-4.659, 2.69, -0.294], [0.0, 0.0, -0.294], [-1.553, 2.69, -0.294], [-3.106, 5.38, -0.294], [-6.212, -3.586, 0.294], [-1.553, 4.483, 0.294], [-4.659, -0.897, 0.294], [-6.212, 1.793, 0.294], [-1.553, -0.897, 0.294], [-3.106, 1.793, 0.294], [-4.659, 4.483, 0.294], [-6.212, -3.586, 2.193], [-1.553, 4.483, 2.193], [-4.659, -0.897, 2.193], [-6.212, 1.793, 2.193], [-1.553, -0.897, 2.193], [-3.106, 1.793, 2.193], [-4.659, 4.483, 2.193], [-4.659, -2.69, 2.781], [-6.212, 0.0, 2.781], [-3.106, 0.0, 2.781], [-4.659, 2.69, 2.781], [0.0, 0.0, 2.781], [-1.553, 2.69, 2.781], [-3.106, 5.38, 2.781], [-4.661, -2.693, 4.681], [-6.214, 0.007, 4.681], [-3.11, 0.004, 4.686], [-4.665, 2.689, 4.682], [0.007, -0.002, 4.676], [-1.554, 2.686, 4.681], [-3.112, 5.375, 4.682], [-6.213, -3.593, 5.273], [-1.551, 4.482, 5.263], [-4.669, -0.901, 5.266], [-6.212, 1.797, 5.292], [-1.546, -0.893, 5.254], [-3.113, 1.803, 5.275], [-4.666, 4.476, 5.278], [-1.542, -0.89, 7.137], [-1.546, 4.481, 7.154], [-4.679, -0.908, 7.162], [-3.119, 1.809, 7.183], [-6.215, -3.596, 7.172], [-6.212, 1.802, 7.214], [-4.666, 4.468, 7.188], [-3.109, -0.013, 7.698], [-3.1, 5.389, 7.715], [-1.544, 2.694, 7.753], [-6.223, -0.001, 7.776], [-0.016, 0.006, 7.802], [-4.668, -2.699, 7.77], [-4.664, 2.687, 7.823], [-3.122, -0.023, 9.551], [-3.087, 5.405, 9.576], [-1.532, 2.698, 9.65], [-6.24, -0.0, 9.689], [-0.034, 0.019, 9.73], [-4.669, -2.712, 9.68], [-4.656, 2.674, 9.836], [-3.025, 1.715, 10.216], [-4.662, -0.877, 10.247], [-1.587, 4.478, 10.264], [-4.611, 4.548, 10.276], [-1.615, -0.9, 10.312], [-6.293, 1.766, 10.358], [-6.222, -3.561, 10.377], [-2.272, 0.815, 12.548], [-2.949, 4.796, 12.516], [-4.511, 2.534, 12.62], [-3.657, -1.728, 12.784], [-5.741, 0.083, 13.126], [-5.142, -3.981, 13.114], [-1.804, 7.099, 13.527], [-1.004, 3.12, 13.582], [-3.216, 0.64, 15.125], [-3.992, 4.619, 15.139], [-5.519, 2.24, 15.175], [-4.729, -1.749, 15.315], [-1.952, 2.961, 16.177], [-2.771, 6.984, 16.123], [-6.742, -0.04, 16.239], [-5.939, -4.125, 16.231], [-3.746, -1.63, 17.867], [-4.511, 2.426, 17.738], [-2.279, 0.768, 17.883], [-3.055, 4.788, 17.907], [-5.762, 0.091, 18.758], [-4.975, -3.956, 18.849], [-1.067, 3.06, 19.022], [-1.859, 7.138, 18.918], [-3.207, 0.595, 20.457], [-3.968, 4.58, 20.498], [-4.662, -1.868, 20.916], [-5.475, 2.254, 20.466]]}}], "notes_on_the_results": {"notes": ["the search could add or remove atoms at the chemical potentials given, as if from a reservoir, and the interface energy includes what that gained; had the two crystals been their only source, with pure elements left over, the same cells would give 2.65 J/m², or less if those elements reacted in turn"]}, "run_times": ["structure search with the learned potential PET-MAD, 2 runs (164 to 189 atoms): 704 to 763 s each on 16 vCPUs (AMD EPYC, Intel Xeon).", "r²SCAN relaxation in our DFT code, 2 runs (164 to 189 atoms): 172 to 387 s each on 16 vCPUs (AMD EPYC, Intel Xeon).", "r²SCAN single point in our DFT code (189 atoms): 369 s on 16 vCPUs (AMD EPYC).", "r²SCAN single point in our DFT code (164 atoms): 131 s on 16 vCPUs (AMD EPYC)."]}